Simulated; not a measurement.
{"formula": "La3CoTe", "space_group": "P6_3/m", "property": "electric field gradients and quadrupole couplings", "method": {"name": "r²SCAN+rVV10", "program": "dft", "known_error": "In our tests on 74 crystals, none a known magnet or with a U, 83 quadrupole couplings lay typically 10% from the measured ones, but small ones can be far off, and in four salts with nearly degenerate d orbitals Fe's Mössbauer splittings were mostly 1.6 to 3 times too large."}, "notes": ["The gradients are for atoms at rest. Vzz is the tensor's principal value of largest size. A coupling is the size of eQVzz/h, for the isotope's tabulated quadrupole moment Q (Stone, IAEA, INDC(NDS)-0833, 2021).", "Spin–orbit coupling is left out, which can move the gradients at and beside Te. In our tests it moved some heavy elements' by next to nothing, and Bi's in Bi₂Se₃ by over half.", "The gradients are those of the magnetic state, whose order, uneven filling of the orbitals or slight distortion can give a site a gradient or an asymmetry that the structure's symmetry forbids. Where it makes a site's atoms differ, the largest is given. An NQR line leaves out the hyperfine field of that order, which would split it.", "The remaining notes are on the crystal's structure and ground state.", "r²SCAN+rVV10 can give a metal moments that are too large, or that the real one lacks, and can choose the wrong order."], "caution": "Some of these results are doubtful; see the notes after them.", "structure": {"cell": {"a": 8.466, "c": 4.616}, "sites": [["La", "6h", 0.3549, 0.0745, 0.25], ["Co", "2a", 0, 0, 0.25], ["Te", "2c", "1/3", "2/3", 0.25]], "relaxed_in": "r²SCAN+rVV10", "starting_structure": "a calculated one from the Alexandria database"}, "values": {"sites": {"La": {"Vzz_1e21_V_per_m2": -4.45, "asymmetry": 0.7, "isotope": "139La", "quadrupole_coupling_size_MHz": 22.2, "highest_NQR_line_MHz": 4.5}, "Co": {"Vzz_1e21_V_per_m2": -4.85, "asymmetry": 0.01, "Vzz_axis": "along c (towards a neighbouring Co)", "isotope": "59Co", "quadrupole_coupling_size_MHz": 49.3, "highest_NQR_line_MHz": 10.6}, "Te": {"Vzz_1e21_V_per_m2": -1.05, "asymmetry": 0.02}}}, "ground_state": {"method": "r²SCAN+rVV10", "program": "dft", "energy_above_hull_meV_per_atom": 50, "magnetic_order": "ferromagnetic"}, "notes_on_the_results": {"notes": ["By Löwdin's projections, Co's d orbitals hold 7.79 electrons, and dxy + dx²−y² − (dxz + dyz)/2 − dz² is +0.20, with z along the axis of Vzz. These counts move charge from anions to cations, so they compare only between sites with like neighbours, and to about 0.03 electron. A positive imbalance makes Vzz more positive, but uneven p orbitals, which aren't counted, often outweigh it.", "At La and Te, a coarser mesh of k-points may change the gradient by up to a quarter, or by 0.04 × 10²¹ V/m² where it is small.", "The remaining notes are on the crystal's structure and ground state.", "The crystal's relaxation moved far from the starting structure.", "The crystal's relaxation began in space group P2_1/m with 10 atoms in the primitive cell, and ended within 0.03 Å of the higher symmetry of space group P6_3/m.", "The crystal lies 50 meV per atom above another structure of this formula, one built by analogy with a form of La₃CoSb, in space group Pnma."]}, "run_times": {"this_property": ["r²SCAN+rVV10 single point with electric field gradients, with its SCF unconverged, 2 runs (10 atoms, spin-polarised): 10 min (672 k-points) and 23 min (1,440 k-points) on 16 vCPUs (Intel Xeon).", "r²SCAN+rVV10 single point with electric field gradients, 2 runs (10 atoms, spin-polarised): 2.4 min (1,440 k-points) and 2.7 min (672 k-points) on 16 vCPUs.", "r²SCAN+rVV10 single point (10 atoms, 336 k-points, spin-polarised): 11 min on 16 vCPUs (Intel Xeon).", "Together these used 13 vCPU-hours."]}}